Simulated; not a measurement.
{"formula": "Cs", "space_group": "Im-3m", "property": "relaxed structure and ground state", "method": {"name": "optB86b-vdW", "program": "VASP 6.6.1", "in_general": "The crystal is relaxed with density functional theory in VASP, a plane-wave PAW code, using optB86b-vdW, a nonlocal van der Waals functional, with spin. DFT starts from a learned potential's guess (PET-MAD or PET-OMat) where that lies near the starting structure, and from the starting structure too where the guess goes far. A few collinear magnetic orders are tried wherever a moment survives, and the relaxation keeps the starting symmetry unless such an order lowers it. All this is at 0 K, for perfectly ordered crystals, without zero-point energy, spin–orbit coupling or a Hubbard U. VASP gives the energies, forces and stresses, and our own optimiser moves the atoms and the cell, with the stress corrected for the finite cutoff."}, "structure": {"cell": {"a": 5.944}, "sites": [["Cs", "2a", 0, 0, 0]], "relaxed_in": "optB86b-vdW", "starting_structure": "a measured one from the Crystallography Open Database", "before_relaxation": {"space_group": "Im-3m", "cell": {"a": 6.067}, "sites": [["Cs", "2a", 0, 0, 0]]}}, "values": {"volume_Å3_per_atom": 104.99, "density_g_per_cm3": 2.1, "formation_energy_eV_per_atom": 0.0, "band_gap_eV": 0.0, "magnetic_order": "none"}, "measured": ["Measured at 78 K: a = 6.067 Å (Barrett, Acta Crystallographica, 1956; COD 9011011). The relaxed volume is 6.0% smaller."], "notes_on_the_results": {"notes": ["Relaxed Cs: space group Im-3m, 1 atom in the primitive cell, 104.99 Å³ per atom, 2.10 g/cm³", "Neighbours: Cs has 8 Cs at 5.15 Å [cube].", "Formation energy: 0.000 eV per atom, from bcc Cs (space group Im-3m).", "Magnetism: no moments survive from a start with parallel spins. The first, coarse run had moments, which died in the relaxation.", "Band gap (optB86b-vdW): none, so it is a metal. The density of states at the Fermi level, averaged over about 0.1 eV, is 1.39 per eV per atom."]}, "run_times": {"this_calculation": ["VASP, optB86b-vdW single point (1 atom, 4×4×4 k-mesh, spin-polarised, light settings): 32 s on 16 vCPUs (AMD EPYC).", "The learned potential PET-OMat, finite-difference Hessian to precondition DFT's relaxation, 3 runs (1 atom): 6 to 8 s each on 4 vCPUs (AMD EPYC), summing to 22 s.", "VASP, optB86b-vdW relaxation, 3 runs (1 atom): from 49 s (11×11×11 k-mesh, 3 steps) to 99 s (8×8×8 k-mesh, spin-polarised, 4 steps) on 16 vCPUs (Intel Xeon), summing to 3.9 min.", "VASP, optB86b-vdW single point with band energies (1 atom, 8×8×8 k-mesh, bands at 50 k-points): 25 s on 16 vCPUs (Intel Xeon).", "Together these used 80 vCPU-minutes."]}}